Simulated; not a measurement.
{"material": "amorphous In₇₇Si₁₇Ge₆ oxide", "nominal_atomic_percent": {"Ge": 2.29, "In": 29.45, "O": 61.76, "Si": 6.5}, "how_its_cells_were_made": "The learned potential PET-MAD-S 1.6 cooled 6 melts of about 102 atoms (starting temperature 3100 to 3600 K) at 68 to 210 K/ps, with its pressure corrected to DFT's, to 45% of their starting temperature, and then to 300 K in a few ps. VASP, in r²SCAN+rVV10 without spin, then relaxed each glass's atoms and volume at 0 K. Springs kept the hot anions from pairing. So fast a quench leaves more disorder than a real glass has, and the composition may really crystallise or unmix.", "cell": "Number 5 of 6. One cell's values scatter about the glass's.", "atoms_in_the_cell": {"Ge": 3, "In": 30, "O": 63, "Si": 6}, "structure": {"method": "A learned potential's quench, last relaxed in r²SCAN+rVV10 by our DFT code.", "cubic_cell_side_angstrom": 11.054, "positions_angstrom": {"Ge": [[6.41, 0.96, 0.84], [7.88, 7.49, 3.67], [4.47, 1.23, 5.17]], "In": [[7.57, 4.46, 6.33], [9.16, 8.87, 1.45], [3.02, 10.96, 1.33], [7.03, 2.78, 3.51], [4.12, 8.86, 4.73], [4.35, 5.01, 4.64], [9.79, 2.11, 5.6], [0.66, 5.23, 10.52], [10.04, 0.77, 2.61], [8.76, 5.57, 9.42], [1.41, 6.16, 4.12], [3.31, 2.5, 10.53], [3.77, 8.06, 10.35], [2.31, 3.43, 6.86], [7.15, 7.79, 6.82], [10.11, 8.76, 9.38], [1.85, 9.67, 7.78], [10.76, 9.19, 4.9], [5.31, 10.12, 7.75], [3.47, 5.33, 1.21], [11.0, 0.77, 10.55], [5.57, 8.73, 1.91], [7.86, 1.9, 8.82], [7.14, 10.59, 4.1], [1.6, 0.52, 4.4], [3.57, 6.74, 7.18], [8.7, 3.21, 0.6], [1.18, 3.08, 2.39], [5.78, 5.08, 9.61], [0.13, 6.28, 7.11]], "O": [[6.7, 8.78, 8.58], [0.11, 1.99, 4.04], [3.54, 2.4, 8.35], [8.15, 2.49, 6.8], [10.86, 8.11, 0.49], [1.66, 9.92, 5.73], [8.85, 9.07, 3.73], [2.31, 9.14, 0.51], [4.7, 0.89, 0.37], [7.46, 6.68, 5.16], [1.76, 7.57, 7.73], [7.29, 10.13, 6.25], [0.31, 10.33, 3.3], [0.12, 4.74, 3.12], [1.18, 4.0, 8.86], [6.84, 10.62, 1.89], [7.66, 3.85, 9.97], [4.28, 6.48, 9.13], [7.45, 7.68, 1.95], [4.45, 7.1, 1.17], [8.71, 0.03, 8.38], [3.37, 6.91, 4.86], [5.01, 8.21, 6.61], [7.41, 5.92, 7.76], [3.61, 9.61, 8.84], [8.65, 3.88, 2.59], [4.55, 4.09, 10.96], [10.57, 2.23, 1.17], [1.33, 5.02, 5.96], [3.98, 4.76, 6.64], [6.18, 8.69, 3.99], [6.26, 4.32, 4.61], [10.1, 2.34, 9.38], [9.25, 8.73, 7.28], [4.35, 10.69, 5.88], [9.91, 10.7, 0.89], [1.41, 7.58, 2.61], [5.99, 3.61, 8.17], [5.6, 1.14, 3.87], [8.43, 1.22, 3.93], [11.01, 7.24, 5.29], [6.65, 2.55, 1.55], [8.4, 8.83, 10.53], [9.83, 4.97, 0.08], [9.26, 6.41, 3.26], [10.51, 6.75, 9.05], [2.87, 1.97, 5.29], [1.99, 0.98, 10.83], [9.9, 4.5, 7.81], [9.28, 4.25, 5.01], [5.69, 9.0, 10.87], [1.94, 3.91, 0.61], [0.37, 2.4, 7.03], [7.77, 1.19, 10.79], [2.41, 1.38, 2.64], [3.93, 9.78, 2.85], [0.37, 10.27, 9.1], [1.97, 6.68, 0.13], [9.85, 10.91, 5.92], [7.04, 6.67, 10.27], [2.95, 4.67, 3.16], [5.28, 2.29, 6.24], [5.81, 1.0, 8.46]], "Si": [[1.32, 7.93, 1.06], [8.78, 10.31, 7.01], [10.86, 3.27, 8.29], [9.58, 4.85, 3.51], [6.93, 8.28, 10.1], [5.1, 2.34, 7.84]]}}, "density": {"method": "The volume that VASP's r²SCAN+rVV10 gave after the learned potential's quench.", "known_error": "It was 4% from the measured density (root mean square) in 45 oxide glasses and dense films.", "g_per_cm3": 5.95}, "thermal_conductivity": {"method": "Calculated by the harmonic theory of Allen and Feldman, in r²SCAN+rVV10 without spin, by our plane-wave PAW DFT code. That relaxed the cell's atoms again at its volume, to 0.003 eV/Å, and found its force constants by perturbation theory, at 500 eV and Γ. They were interpolated to 4×4×4 wavevectors, with the long-ranged forces of the Born charges. A mode's diffusivity sums its couplings to the others by the heat flux, and we gave that sum's delta function a Gaussian's standard deviation of 1 meV, which is four spacings of the lower half of the modes. The modes have Bose–Einstein statistics, and the structure is frozen at every temperature. Anharmonicity, the long free paths of sound waves, any electrons' heat and a film's interfaces are left out.", "known_error": "It usually reads low, and it failed its check on films. For about 55 bulk oxide glasses at room temperature, it gave a median 0.8 of the measured value, and 0.65 to 1.1 for eight in ten. About a quarter of those were measured as diffusivities, which we multiplied by our own heat capacities. For 19 oxide and nitride films the median was 0.8 too, but that range was 0.5 to 1.6, and it predicted the changes between one laboratory's films no better than assuming none. In–Zn and In–Ga–Zn oxides read 0.45 to 0.75, and no oxide of Hf or Zr could be checked. Other temperatures are nearly unchecked, and the cold values can be much lower still, as Si₃N₄'s was at 100 K.", "at_300_k_w_per_m_k": 0.655, "along_x_y_and_z_at_300_k_w_per_m_k": [0.649, 0.668, 0.647], "by_temperature_w_per_m_k": {"100 K": 0.4, "150 K": 0.507, "200 K": 0.576, "250 K": 0.623, "300 K": 0.655, "400 K": 0.693, "500 K": 0.715, "600 K": 0.727}}, "dielectric_response": {"method": "Perturbation theory in r²SCAN+rVV10 by our DFT code, on a shifted 2×2×2 mesh, with the ions' part from the harmonic modes at Γ. One soft mode can dominate that part in a cell.", "known_error": "These weren't themselves checked against measurements. In 356 oxide cells both constants were a median 2% above those of a method in VASP, whose static constant erred by about 25% against measured oxides. That one was 1.6 to 1.8 times too high for five of nine films with much La or Zr, and only 0.4 to 0.6 of the four highest measured constants, those of Nb₂O₅, SrTa₂O₆, LaLuO₃ and a bismuth borate.", "electronic_dielectric_constant": 3.92, "static_dielectric_constant": 12.1, "mean_born_charges_e": {"Ge": 3.38, "In": 3.23, "O": -2.01, "Si": 3.21}}, "notes_on_the_results": {"remarks": ["1 of the 6 melts showed Bragg peaks at first, and ended amorphous only when cooled again, faster."]}, "run_times": ["r²SCAN+rVV10 relaxation, perturbation theory with a field and Allen–Feldman sums in our DFT code (102 atoms): 676 s on 16 vCPUs (AMD EPYC)."]}